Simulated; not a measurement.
{"formula": "CaNpZrO6", "space_group": "P-31c", "property": "relaxed structure and formation energy", "method": {"name": "r²SCAN", "program": "dft", "known_error": "On compounds of Pa to Cm in our tests, with or without rVV10, it missed over 50 measured formation enthalpies by 0.07 to 0.08 eV per atom and 147 volumes by 2.2% on average."}, "notes": ["A learned potential took the relaxation's first steps, and DFT finished it. No distortion of lower symmetry was looked for, except any that an order of spins or orbitals brings, so the crystal may be unstable against one.", "The values with spin–orbit coupling rest on a further run, with no atom moved and the spins started along c. All the others leave it out. With Pa to Cm we haven't tested the coupling's effect on the formation energy against measurement, and it can differ much between functionals and between programs.", "The hull is built from a list of measured and predicted phases of these elements, in the same method. Most of those were relaxed by a learned potential and then loosely by DFT, which in a few left the potential's cell as it was.", "In our tests the cohesive energies of 22 transition metals missed by 0.4 eV per atom on average, and a compound carries its elements' errors in proportion.", "In our tests the cohesive energies of Th to Cm missed by up to 1 eV per atom.", "Our list of phases has no other structure of this formula, so none was compared.", "A partly filled 5f shell has several states in r²SCAN, and a calculation can end in one that is up to 0.1 eV per atom above the lowest, with another gap and another ranking of the magnetic orders.", "The moments on neptunium are the spins alone, without the orbital moment, which opposes the spin and is usually as large or larger. The real moments on neptunium, and their order, may be quite different, or they may vanish.", "Neptunium has no stable isotope, so this crystal is radioactive.", "With spin–orbit coupling a gap in r²SCAN is usually too narrow, so it needn't be nearer the real one than the gap without.", "r²SCAN can choose the wrong magnetic order, or give one to a crystal that really has none."], "caution": "Some of these results are doubtful; see the notes after them.", "values": {"formation_energy_eV_per_atom": -3.33, "energy_above_hull_meV_per_atom": 85, "cohesive_energy_eV_per_atom": 6.57, "band_gap_eV": 2.1, "gap_is_direct": true, "least_direct_gap_eV": 2.1, "density_g_per_cm3": 5.92, "volume_Å3_per_atom": 14.48, "magnetic_order": "ferromagnetic", "kind_of_order_is_decided_in_this_method": false, "net_moment_μB_per_formula_unit": 1.0, "formation_energy_with_spin_orbit_eV_per_atom": -3.364, "band_gap_with_spin_orbit_eV": 1.81, "dimensions_of_bonding": 3, "is_polar": false, "nearest_neighbours_Å": {"Np–O": 2.06, "Zr–O": 2.11, "Ca–O": 2.42}, "neighbours": {"Ca": "6 O at 2.42 Å [CaO₆ octahedron]", "Np": "6 O at 2.06 Å [NpO₆ octahedron, angles 79 to 96°]", "Zr": "6 O at 2.11 Å [ZrO₆ octahedron, angles 78 to 97°]", "O": "1 Np at 2.06 Å, 1 Zr at 2.11 Å and 1 Ca at 2.42 Å"}, "shortest_distances_of_other_pairs_Å": {"Np–Zr": 3.23}, "lowest_mixture_of_other_formulas": [{"formula": "CaNpO4", "space_group": "P2_1/c", "share_of_atoms": 0.667, "formation_energy_eV_per_atom": -3.252, "structure_is_from": "Alexandria"}, {"formula": "ZrO2", "space_group": "P2_1/c", "share_of_atoms": 0.333, "formation_energy_eV_per_atom": -3.742, "structure_is_from": "the Materials Project"}], "energy_above_that_mixture_meV_per_atom": 85}, "structure": {"cell": {"a": 5.596, "c": 9.612}, "sites": [["Ca", "2b", 0, 0, 0], ["Np", "2c", "1/3", "2/3", 0.25], ["Zr", "2d", "2/3", "1/3", 0.25], ["O", "12i", 0.0055, 0.364, 0.1392]], "relaxed_in": "r²SCAN", "before_relaxation": {"source": "a calculated one from the Alexandria database", "space_group": "P-31c", "cell": {"a": 5.636, "c": 9.792}, "sites": [["Ca", "2b", 0, 0, 0], ["Np", "2c", "1/3", "2/3", 0.25], ["Zr", "2d", "2/3", "1/3", 0.25], ["O", "12i", 0.0069, 0.3647, 0.1398]]}}, "notes_on_the_results": {"notes": ["The lowest orders that were compared lie within 1 meV per magnetic atom of each other, so in this method the crystal would order only below about 10 K, if at all, unless other pairs of spins couple more strongly.", "Through its 6 O, Ca shares corners with 6 Np and 6 Zr. Through its 6 O, Np shares edges with 3 Zr, and corners with 6 Ca. Through its 6 O, Zr shares edges with 3 Np, and corners with 6 Ca.", "The formation energy is relative to fcc Ca, α-Np, ω-Zr (lower in r²SCAN than its usual form) and O₂ molecules.", "The magnetic order is undecided, since the lowest states are too close to rank with confidence.", "The band gap is direct, at M. Both edges of the gap belong to the majority spin. r²SCAN puts the filled 5f levels of neptunium too high and the empty ones too low, so the real gap may be much wider than r²SCAN's, as it was by 1.5 to 2 eV in our tests of three dioxides."]}, "run_times": {"relaxation_and_ground_state": ["The learned potential PET-OMat, first guess at the structure, which DFT may not use (18 atoms): 10 s on 4 vCPUs (AMD EPYC).", "r²SCAN single point, 5 runs: from 12 s (18 atoms, 32 k-points, light settings) to 58 s (36 atoms, 16 k-points, spin-polarised, light settings) on 4 vCPUs (Intel Xeon), summing to 2.6 min.", "r²SCAN single point, 11 runs (spin-polarised): from 11 s (18 atoms, 32 k-points, light settings) to 51 s (36 atoms, 16 k-points, light settings) on 16 vCPUs, summing to 5.3 min.", "r²SCAN relaxation (18 atoms, 48 k-points, spin-polarised, 5 steps): 52 s on 16 vCPUs (Intel Xeon).", "r²SCAN single point with band energies, 2 runs (18 atoms, 196 k-points, spin-polarised): 22 s (bands at 30 k-points) and 34 s (bands at 52 k-points) on 16 vCPUs (Intel Xeon).", "r²SCAN single point with band energies (18 atoms, 32 k-points, bands at 15 k-points, spin-polarised): 38 s on 4 vCPUs (Intel Xeon).", "r²SCAN+SOC single point with band energies, 2 runs (18 atoms, 32 k-points): 59 s (bands at 15 k-points) and 2.3 min (with a search for the band edges over many further k-points) on 16 vCPUs.", "Together these used 3.0 vCPU-hours."]}}